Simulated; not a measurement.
{"formula": "AgTaO3", "space_group": "R3c", "property": "an insulator's quasiparticle gap, as photoemission measures it", "method": {"name": "G₀W₀, starting from the crystal as relaxed in r²SCAN", "program": "dft", "settings": {"start": "r²SCAN"}, "as_run": ["G₀W₀ from r²SCAN, by the DFT code, on the structure that r²SCAN relaxed in the DFT code, with the screening's full dependence on frequency and without spin–orbit coupling or phonons."], "by_quantity": ["band gap, least direct gap: G₀W₀ from r²SCAN"], "in_general": "One step of many-body perturbation theory corrects a starting functional's band edges for screened exchange and correlation. Excitons, phonons and spin–orbit coupling, which usually lower absorption edges, are left out. Started from r²SCAN it averaged 0.1 eV above 24 simple solids' measured gaps, and started from HSE06 0.3, scattering by 0.2. Those tests extrapolated the basis, where this calculation takes the DFT code's correction for it, and their errors needn't hold where compact d or f levels form a band edge. The DFT code calculates the quasiparticle levels. Our own scripts extrapolate them in k-points, apply the DFT code's correction for the incomplete basis, interpolate the corrections onto the crystal's denser bands, and for heavy atoms may estimate spin–orbit coupling from its effect in r²SCAN."}, "notes": ["G₀W₀ from r²SCAN, by the DFT code, on the structure that r²SCAN relaxed in the DFT code, with the screening's full dependence on frequency and without spin–orbit coupling or phonons."], "caution": "Some of these results are doubtful; see the notes after them.", "values": {"band_gap_by_G₀W₀_from_r²SCAN_in_eV": 3.82, "least_direct_gap_by_G₀W₀_from_r²SCAN_in_eV": 3.96, "excess_of_the_least_direct_gap_over_the_band_gap_by_G₀W₀_from_r²SCAN_in_eV": 0.14}, "structure": {"cell": {"a": 5.522, "c": 13.766}, "sites": [["Ag", "6a", 0, 0, 0], ["Ta", "6a", 0, 0, 0.2511], ["O", "18b", -0.0006, 0.4417, 0.4982]], "relaxed_in": "r²SCAN", "starting_structure": "a measured one from the Crystallography Open Database"}, "notes_on_the_results": {"notes": ["Band gap by G₀W₀: 3.82 eV, indirect, from Γ to the zone-boundary point k = (0, 0.5, 1). The least direct gap is 3.96 eV, at Γ. In r²SCAN the valence-band top lies elsewhere, at a point near k = (0.53, 0, 0.11). G₀W₀ puts the band there 0.14 eV below its own top. Here k is in the reciprocal axes of the conventional cell.", "In r²SCAN, G₀W₀'s two edge states lie 2.54 eV apart. With bare exact exchange in place of r²SCAN's exchange and correlation they would lie 12.9 eV apart, so screening takes back 9.0 eV. The quasiparticles' weights Z are 0.75 at the top and 0.80 at the bottom.", "Convergence: 64 k-points, with the screening and the empty bands cut off at 100 eV, give an unconverged 3.41 eV between the final edge states. Extrapolating the mesh, from 16 and 64 points, changes that by +0.02 eV. The DFT code's own correction for the incomplete basis, taken from two further runs on that finer mesh, one without it and one with it and with the program's own choice of bands and screening cutoff, changes those states' separation by +0.39 eV. The numerical error is about ±0.25 eV, mostly from the basis. That error's share from the basis isn't measured for this crystal, but is taken as 40% of the correction, and at least 0.25 eV.", "The compact d levels of Ag converge very slowly with the basis in GW, so where they form a band edge, the gap rests on the DFT code's correction for that basis, and may be off by a few tenths of an eV. Spin–orbit coupling narrows r²SCAN's gap by 0.06 eV, and with its effect on each edge G₀W₀ would give about 3.75 eV."], "on_the_method": {"caveats": ["The compact d levels of Ag converge very slowly with the basis in GW, so where they form a band edge, the gap rests on the DFT code's correction for that basis, and may be off by a few tenths of an eV.", "The numerical error is about ±0.25 eV, mostly from the basis. That error's share from the basis isn't measured for this crystal, but is taken as 40% of the correction, and at least 0.25 eV."], "uncertainty_of_the_calculation": {"band gap": "0.25 eV"}}}, "run_times": {"this_calculation": ["G₀W₀@r²SCAN quasiparticle energies with their ground state, 2 runs (10 atoms, 325 bands, 100 eV screening cutoff): 9 s (16 k-points) and 54 s (4×4×4 k-mesh) on 4 vCPUs (AMD EPYC).", "G₀W₀@r²SCAN quasiparticle energies without the basis correction, with their ground state (10 atoms, 4×4×4 k-mesh, 325 bands, 100 eV screening cutoff): 74 s on 4 vCPUs (Intel Xeon).", "G₀W₀@r²SCAN quasiparticle energies with the basis correction, with their ground state (10 atoms, 4×4×4 k-mesh, 246 bands, 100 eV screening cutoff): 65 s on 4 vCPUs (Intel Xeon).", "r²SCAN single point with band energies, 2 runs (10 atoms, 4×4×4 k-mesh): 4 s (bands at 7 k-points) and 6 s (bands at 2 k-points) on 4 vCPUs (AMD EPYC).", "r²SCAN+SOC single point with band energies (10 atoms, 4×4×4 k-mesh, with a search for the band edges over many further k-points): 14 s on 16 vCPUs (AMD EPYC).", "Together these used 18 vCPU-minutes."]}}